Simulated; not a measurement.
{"film": "amorphous In–Ga–Zn oxide (In:Ga:Zn = 3:1:1)", "defect": "one added H", "method": "Plane-wave PAW DFT in VASP 6.6.1, with the potentials In_d, Ga_d_GW, Zn, O and H, at 450 eV, in a periodic amorphous cell of about 72 metal atoms, made self-consistent at the one k-point (¼, ¼, ¼). Each run begins with a rough one in PBEsol, which in a charged cell gives a BRMIX warning, as it starts from neutral atoms. Every run is a single point at a structure that r²SCAN relaxed in our DFT code, in a cell that a learned potential had quenched. A defect's structure is a minimum from a search about one site. It needn't be the lowest there, nor its charge the stable one. The cell has one defect for about 100 O, and a uniform background cancels any charge. Its O are matched to the perfect film's by the least movement, which also names any vacant site, and a distance from the defect is from the nearest of that site and its H. r²SCAN and LAK are meta-GGAs, and HSE06 is a screened hybrid. A quadrupole coupling, as NMR sees it, is C_Q = eQV_zz/h, where V_zz is the largest principal value in size of the electric field gradient at the nucleus, with the atoms at rest and no spin. η is that tensor's asymmetry, from 0 to 1, and near 1 the sign of C_Q means little. Q is 2.85783 for ²H, −25.58 for ¹⁷O, 772 for ¹¹⁵In, 107 for ⁷¹Ga and 122 for ⁶⁷Zn, in mb (Pyykkö, Mol. Phys. 116, 1328, 2018), the last good to 8%. The cores are frozen, so their polarisation is left out. The atoms described are any H, any hydroxyl's O, the nearest metal to any H on metal and, where electrons are trapped, the nearby metal or pair of metals whose spheres gain most s electrons in r²SCAN. Beside an H, those must also match the metals that hold the electrons in our DFT code. If that leaves no O or no metal, the most changed one is added, which is that within 4 Å whose 1s level the defect moves most, up or down. In, Ga and Zn count as bonded to O within 2.65, 2.35 and 2.5 Å, and to H within 2.45, 2.2 and 2.25, and H to O within 1.3.", "film's_making": "The film is modelled by 8 cubic, periodic and stoichiometric cells of 168 atoms, with no surface and no hydrogen of their own. A learned potential cooled each from a melt, at 10 K/ps from 1,900 to 700 K, at no pressure. r²SCAN relaxed the cells to zero pressure, though a cube keeps a shear stress of about 1 GPa, and aged them: it put a vacancy (neutral, and +2) or a proton at each O, or a hydride beside each metal atom, relaxed, undid that and relaxed again, and kept any form that was over 0.04 eV lower with no O–O or metal–metal bond. A wider search can still find lower ones. A sputtered or ALD film isn't made so, and its structure may differ.", "known_errors": "Against PySCF's r²SCAN with all electrons in 11 small molecules, the gradients at In, Ga and Zn were on average 10 to 12% too small with the usual potentials, and 2 to 4% with semicore ones, which free the next s and p shells. With either they were about 4% too small at O, and 3% too large at H. In four cells of amorphous InGaZnO₄, semicore potentials raised In's by 10%, Ga's by 9% and Zn's by 4%. No value here is corrected for that. In five defects' cells with the usual potentials, a cutoff of 600 eV or four k-points moved an element's in r²SCAN by under 1% on average. No larger cell was tried, and no second code has repeated a film.", "lab_check": "Against seven measured couplings of Zn, Ga and O in crystalline oxides and hydroxides, r²SCAN's median miss was 20%, which misses our bar of 15%, LAK's 20% and HSE06's 18%. r²SCAN's were 20 to 26% too small at three Ga, 43% at the one Zn, and up to 17% too large at three O. With semicore potentials, which we tried afterwards, its median miss was 18%. We found none at In or H, or in a film.", "series": "Quadrupole couplings: added H atoms in amorphous In–Ga–Zn oxide (In:Ga:Zn = 3:1:1)", "cell": {"name": "cell 4, site 114", "atoms_with_no_defect": "In42 Ga14 Zn14 O98", "side_Å": 13.01, "film's_density_g/cm³": 6.27}, "charge": "+1", "hydrogen_is": "a hydroxyl", "atoms_within_4_Å_of_the_defect_or_described_below,_by_their_numbers_in_this_cell,_xyz_in_Å": "H 168: 0.00 0.00 0.00; O 121: 0.77 0.21 0.56; O 114: -1.66 -0.43 -1.28; Ga 43: 0.65 -0.85 2.30; O 71: -0.95 -1.64 1.81; Zn 66: -2.13 -1.52 0.27; O 127: 1.45 -0.98 -1.96; In 10: 2.33 0.78 -1.01; In 33: 0.77 2.33 1.54; In 5: -0.56 -1.31 -2.80; O 95: -1.28 2.54 1.62; O 122: 1.19 -3.06 0.85; O 83: -0.64 2.98 -1.52; O 91: 1.03 0.87 3.14; O 106: 2.31 2.55 0.08; In 28: -2.90 1.18 1.62; In 38: 1.69 -2.98 -1.15; O 81: -3.69 -0.45 0.62; O 137: 1.76 2.21 -2.49; O 88: -0.25 -3.26 -1.97; In 25: -3.61 0.46 -1.52; O 116: 2.36 -1.49 2.79; In 18: -0.18 2.16 -3.34", "nuclei": [{"nucleus": "²H of atom 168", "is": "a hydroxyl's H", "neighbours_(and_how_many_O_each_metal_has)": "nearest O at 0.979 and 2.14 Å; its O has Ga at 2.04 Å (5 O), In at 2.28 Å (5 O), In at 2.34 Å (6 O)", "C_Q_MHz": {"r²SCAN": 0.256, "LAK": 0.255, "HSE06": 0.257}, "η": {"r²SCAN": 0.06, "LAK": 0.06, "HSE06": 0.06}}, {"nucleus": "¹⁷O of atom 121", "is": "a hydroxyl's O", "neighbours_(and_how_many_O_each_metal_has)": "Ga at 2.04 Å (5 O), In at 2.28 Å (5 O), In at 2.34 Å (6 O); H at 0.979 Å", "from_the_defect_Å": 0.98, "in_the_perfect_film": "Ga at 1.84 Å (4 O), In at 2.08 Å (5 O), In at 2.16 Å (6 O)", "moved_from_there_Å": 0.23, "in_the_perfect_film_in_r²SCAN": {"C_Q_MHz": 4.79, "η": 0.61}, "C_Q_MHz": {"r²SCAN": -5.66, "LAK": -5.94, "HSE06": -5.65}, "η": {"r²SCAN": 0.63, "LAK": 0.55, "HSE06": 0.66}}, {"nucleus": "¹¹⁵In of atom 10", "is": "the most changed metal within 4 Å", "neighbours": "O at 2.06, 2.08, 2.14, 2.18 and 2.28 Å; nearest metal In at 3.22 Å", "from_the_defect_Å": 2.65, "in_the_perfect_film": "O at 2.08, 2.08, 2.14, 2.16 and 2.23 Å; nearest metal In at 3.25 Å", "moved_from_there_Å": 0.06, "in_the_perfect_film_in_r²SCAN": {"C_Q_MHz": 223, "η": 0.72}, "C_Q_MHz": {"r²SCAN": -283, "LAK": -279, "HSE06": -301}, "η": {"r²SCAN": 0.42, "LAK": 0.41, "HSE06": 0.41}}], "other_atoms_within_4_Å": {"columns": "the atom (and its neighbours), its distance from the defect in Å, C_Q in MHz in the perfect film in r²SCAN, the same here in r²SCAN, LAK and HSE06, and η here in r²SCAN", "rows": ["O 114 (In2Zn) 2.14 4.40 3.08 2.74 3.30 0.44", "Ga 43 (5 O, was 4 O) 2.54 24.4 -22.4 -22.8 -23.3 0.30", "O 71 (In2GaZn) 2.62 -3.16 -2.96 -2.86 -3.04 0.65", "Zn 66 (4 O) 2.63 -18.1 -16.5 -16.7 -17.2 0.65", "O 127 (In4) 2.63 1.98 1.95 1.80 2.02 0.86", "In 33 (6 O) 2.90 184 -227 -226 -241 0.23", "In 5 (5 O) 3.14 132 202 200 211 0.34", "O 95 (In3Zn) 3.28 3.42 3.58 3.44 3.76 0.85", "O 122 (In2Ga) 3.39 3.32 4.58 4.30 4.79 0.44", "O 83 (In2Zn) 3.41 4.79 4.58 4.13 4.87 0.71", "O 91 (In2Ga2) 3.41 1.67 1.17 1.19 1.14 0.65", "O 106 (In3, was In4) 3.44 2.45 3.21 3.07 3.34 0.34", "In 28 (5 O) 3.53 -286 -282 -280 -302 0.30", "In 38 (5 O) 3.61 193 186 182 194 0.84", "O 81 (In2Zn2) 3.76 -4.78 -4.55 -4.36 -4.71 0.49", "O 137 (In4) 3.77 -2.29 -2.28 -2.29 -2.30 0.49", "O 88 (In2Ga) 3.82 3.55 3.55 -3.23 3.79 0.92", "In 25 (5 O) 3.94 124 153 151 162 0.17", "O 116 (In2Ga2) 3.95 3.61 4.13 3.86 4.28 0.18", "In 18 (5 O) 3.99 328 316 311 332 0.61"]}, "run_times": ["r²SCAN ground state, with core levels and field gradients, in VASP, 2 runs (168 to 169 atoms): 783 to 842 s each on 16 vCPUs (AMD EPYC, Intel Xeon).", "LAK ground state, with core levels and field gradients, in VASP (169 atoms): 951 s on 16 vCPUs (AMD EPYC).", "HSE06 ground state, with core levels and field gradients, in VASP (169 atoms): 3,918 s on 16 vCPUs (AMD EPYC)."]}